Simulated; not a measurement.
{"formula": "MgMnO2", "space_group": "R-3m", "property": "phonon spectrum", "method": {"name": "harmonic phonons by finite displacements in r²SCAN+U", "program": "The DFT code for the forces and phonopy 4.13 for the interpolation, with our own scripts for the force constants and sums", "known_error": "In our tests of r²SCAN on magnetic insulators, mostly with a U, the highest optical frequency at Γ, without any longitudinal shift, was typically 1% from the measured one and at worst 35% (17 crystals), and the entropy, which lacks the spins' part, up to 22% too low (4)."}, "notes": ["The force constants are from frozen waves at 12 distinct wavevectors, on a superlattice that is at least 10 Å across.", "In its magnetic state the force constants repeat in a cell 2 times the primitive one, in which modes are counted.", "The LO–TO splitting is from Born charges and ε∞ found by perturbation theory with PBEsol+U, on the crystal as relaxed in PBEsol+U, with a U of 3.9 eV on Mn, so the longitudinal modes and the highest frequency are less sure than the rest.", "The modes are counted in a larger cell than the crystal's primitive one, and each wave holds several of the crystal's own. So Γ, the zone's boundary and a wave that doubles the cell are here the larger cell's, and no frequency counts as the crystal's value at one of those.", "The sums over the modes are given whether or not the crystal survives to each temperature, and leave out anharmonicity, thermal expansion and the spins' part.", "An instability between the calculated wavevectors could be missed, as could a weak one to a uniform strain.", "The Debye temperature is that of a Debye spectrum with the same mean frequency, and can lie far from the usual one, which rests on the sound waves.", "The dispersion's lines are in the reciprocal axes of the conventional cell, and run from Γ up to the wave that doubles the cell in which modes are counted, so each point also has the modes that are folded onto it. A point with * is interpolated, which is least sure for the lowest branches, and can make a real mode imaginary. At ζ = 0 the longitudinal modes have their shift for that direction. The moments make some equivalent directions unlike. Each line is only one of those, and its indices don't say which.", "Wavevectors q are in the reciprocal axes of the conventional cell.", "The remaining notes are on the crystal's structure and ground state.", "In our tests on oxides of divalent Mn or Ni, the gap in r²SCAN with a U was mostly too narrow, by up to 1.8 eV.", "r²SCAN+U can choose the wrong magnetic order, or give one to a crystal that really has none."], "caution": "The crystal's structure or ground state is in some doubt; see the notes after the results.", "structure": {"cell": {"a": 3.049, "c": 15.12}, "sites": [["Mg", "3a", 0, 0, 0], ["Mn", "3b", 0, 0, 0.5], ["O", "6c", 0, 0, 0.2553]], "relaxed_in": "r²SCAN+U (U = 1.7 eV on Mn)", "starting_structure": "a calculated one from the Alexandria database"}, "values": {"has_imaginary_modes": false, "highest_frequency_cm-1": 640, "dispersion_in_the_larger_cell_cm-1": {"(ζ, 0, 0)": {"ζ = 0": [0, 0, 0, 156, 164, 180, 200, 212, 265, 299, 312, 313, 314, 315, 330, 341, 388, 393, 435, 440, 497, 539, 545, 604], "ζ = 3/8*": [142, 162, 169, 179, 223, 236, 248, 282, 306, 323, 336, 340, 346, 361, 372, 378, 389, 397, 408, 447, 463, 498, 515, 562], "ζ = 3/4*": [132, 150, 165, 186, 199, 214, 230, 292, 294, 315, 318, 326, 335, 367, 370, 375, 394, 397, 412, 440, 447, 530, 534, 551], "ζ = 9/8*": [100, 122, 166, 172, 178, 179, 214, 229, 283, 314, 321, 324, 333, 344, 346, 364, 376, 389, 398, 408, 495, 517, 560, 604], "ζ = 3/2": [150, 150, 168, 168, 205, 205, 264, 264, 309, 309, 312, 312, 330, 330, 387, 387, 392, 392, 437, 437, 497, 497, 538, 539]}, "(ζ, ζ, 0)": {"ζ = 0": [0, 0, 0, 156, 164, 182, 198, 212, 265, 299, 312, 313, 314, 315, 330, 344, 388, 393, 435, 440, 497, 539, 545, 603], "ζ = 1/6*": [131, 145, 149, 159, 197, 209, 239, 240, 302, 308, 315, 322, 347, 352, 354, 364, 370, 373, 403, 421, 486, 514, 560, 578], "ζ = 1/4*": [132, 150, 165, 186, 199, 214, 230, 292, 294, 315, 318, 326, 335, 367, 370, 375, 394, 397, 412, 440, 447, 530, 534, 551], "ζ = 1/3*": [147, 154, 174, 192, 199, 215, 240, 310, 314, 323, 343, 347, 353, 356, 365, 376, 377, 403, 409, 452, 458, 496, 516, 559], "ζ = 1/2": [150, 150, 168, 168, 205, 205, 264, 264, 309, 309, 312, 312, 330, 330, 387, 387, 393, 393, 437, 437, 497, 497, 539, 539]}, "(0, 0, ζ)": {"ζ = 0": [0, 0, 0, 156, 164, 179, 183, 212, 265, 311, 312, 313, 314, 330, 340, 345, 388, 393, 408, 435, 497, 539, 545, 627], "ζ = 3/8*": [33, 35, 69, 156, 167, 177, 180, 218, 264, 312, 312, 315, 317, 331, 341, 346, 391, 393, 398, 431, 494, 539, 550, 629], "ζ = 3/4*": [66, 68, 135, 155, 168, 169, 176, 234, 263, 310, 311, 319, 323, 338, 344, 350, 369, 386, 402, 424, 488, 537, 560, 633], "ζ = 9/8*": [96, 98, 152, 155, 158, 182, 196, 253, 261, 308, 311, 314, 329, 336, 344, 346, 363, 378, 402, 423, 486, 529, 569, 638], "ζ = 3/2": [113, 115, 143, 143, 156, 185, 229, 261, 262, 305, 307, 308, 311, 338, 345, 349, 373, 373, 396, 424, 489, 524, 572, 640]}}, "density_of_states": {"bin_width_cm-1": 40, "percent_of_modes": [0, 0, 2, 7, 12, 8, 4, 10, 17, 16, 7, 3, 6, 5, 3, 1]}, "mean_frequency_cm-1": 329, "mean_frequency_by_element_cm-1": {"Mg": 328, "Mn": 195, "O": 397}, "debye_temperature_of_the_mean_frequency_K": 632, "widest_gap_cm-1": 0, "zero_point_energy_meV_per_atom": 61.3, "vibrational_free_energy_meV_per_atom": {"50 K": 61, "100 K": 60, "200 K": 53, "298 K": 38, "600 K": -45, "1000 K": -212}, "vibrational_entropy_J_per_K_mol_atoms": {"50 K": 0.5, "100 K": 3.1, "200 K": 11.0, "298 K": 18.2, "600 K": 33.6, "1000 K": 45.9}, "isochoric_heat_capacity_J_per_K_mol_atoms": {"50 K": 1.5, "100 K": 6.9, "200 K": 15.9, "298 K": 20.0, "600 K": 23.5, "1000 K": 24.4}, "isochoric_specific_heat_at_298_K_J_per_g_K": 0.719, "mean_on_site_force_constant_N_per_m": {"Mg": 166, "Mn": 142, "O": 158}, "rms_displacement_along_one_axis_at_298_K_Å": {"Mg": 0.068, "Mn": 0.071, "O": 0.07}, "rms_displacement_along_one_axis_at_0_K_Å": {"Mg": 0.049, "Mn": 0.042, "O": 0.054}, "rms_displacement_by_axis_at_298_K_Å": {"Mg": {"c": 0.068, "perpendicular to c": 0.068}, "Mn": {"c": 0.07, "perpendicular to c": 0.072}, "O": {"c": 0.07, "perpendicular to c": 0.07}}}, "ground_state": {"method": "r²SCAN+U", "program": "dft", "energy_above_hull_meV_per_atom": 18, "magnetic_order": "antiferromagnetic"}, "notes_on_the_results": {"notes": ["At Γ the optical modes are at 156, 164, 179, 183, 212, 265, 299, 312, 313, 314, 315, 330, 340, 345, 388, 393, 435, 440, 497, 539 and 545 cm⁻¹. That is without the field of a longitudinal wave, with which the highest is 627 cm⁻¹.", "On the zone's boundary, where a wave doubles the cell, the lowest mode at each point is 113 cm⁻¹ at q = (0, 0, 3/2), 120 cm⁻¹ at q = (0, 1/4, 1/2), 134 cm⁻¹ at q = (1/4, 0, 1), 150 cm⁻¹ at q = (1/2, 0, 1/2), 150 cm⁻¹ at q = (0, 1/2, 1), 166 cm⁻¹ at q = (1/4, 1/4, 0) and 167 cm⁻¹ at q = (1/4, 1/4, 3/2). The softest has 94% of its kinetic energy on Mn, and moves the atoms mostly perpendicular to c. Mn moves furthest.", "The spectrum has no gap wider than 6 cm⁻¹.", "The forces are those of its calculated antiferromagnetic order at 0 K.", "The remaining notes are on the crystal's structure and ground state.", "A non-collinear magnetic order, of which none was calculated, is likely to be lower.", "In its magnetic order, a distortion shifts atoms by up to 0.03 Å, which is averaged out in the structure that is given."]}, "run_times": {"this_property": ["r²SCAN+U single point, 83 runs (spin-polarised): from 10 s (16 atoms, 128 k-points) to 50 s (32 atoms, 64 k-points) on 16 vCPUs, summing to 42 min.", "PBEsol+U single point (16 atoms, 60 k-points, spin-polarised): 11 s on 4 vCPUs (AMD EPYC).", "PBEsol+U single point (16 atoms, 216 k-points, spin-polarised): 9 s on 16 vCPUs (AMD EPYC).", "PBEsol+U relaxation (16 atoms, 60 k-points, spin-polarised, 5 steps): 7 s on 16 vCPUs (Intel Xeon).", "PBEsol+U single point with band energies, 2 runs (16 atoms, 216 k-points, spin-polarised): 10 s (bands at 5 k-points) and 15 s (bands at 120 k-points) on 16 vCPUs (AMD EPYC).", "PBEsol+U DFPT permittivity and Born charges with their ground state (16 atoms, 90 k-points, further k-points of its own for the field's response, spin-polarised): 31 s on 16 vCPUs (AMD EPYC).", "phonopy, phonon spectrum and thermal properties from given force constants (8 atoms): 3 s on 4 vCPUs (AMD EPYC).", "phonopy, phonon density of states from given force constants (8 atoms): 2 s on 4 vCPUs (AMD EPYC).", "phonopy, phonon dispersion from given force constants (8 atoms): 3 s on 4 vCPUs (AMD EPYC).", "Together these used 11 vCPU-hours."]}}